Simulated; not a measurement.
{"formula": "B6P", "space_group": "R-3m", "property": "the gap and the moments in HISS, a hybrid with two range separations", "method": {"name": "a middle-range hybrid, starting from the crystal as relaxed in r²SCAN", "program": "dft", "run_in": "HISS", "in_general": "HISS has exact exchange only at middle range (Lucero et al., 2012). Spin–orbit coupling and zero-point motion are left out. Allowing for those, in our tests it usually beat HSE06 in main-group semiconductors above 1.5 eV (tetrahedral ones mostly within 0.3), copper and silver halides, and wide-gap ionic crystals, though there it stays too narrow. Narrower gaps were too wide, and transition-metal oxides' by up to 3 eV. The DFT code gives the levels and the moments, and our own scripts find the band edges among them.", "caveats": ["The authors of HISS fitted its three parameters partly to the band gaps of a small set of solids, and this crystal may have been among them."]}, "notes": ["The DFT code calculated the crystal as relaxed in r²SCAN, with no atom moved, in HISS, which has exact exchange only at middle range, on PBE: at most 36%, where two electrons are 0.8 Å apart, and none where they meet or are far apart."], "structure": {"cell": {"a": 5.98, "c": 11.829}, "sites": [["B", "18h", 0.1046, 0.8954, 0.3826], ["B", "18h", 0.1555, 0.8445, 0.5284], ["P", "6c", 0, 0, 0.0949]], "relaxed_in": "r²SCAN", "starting_structure": "a calculated one from the Materials Project"}, "values": {"band_gap_by_HISS_in_eV": 3.5, "excess_of_the_least_direct_gap_over_the_band_gap_by_HISS_in_eV": 0.45}, "notes_on_the_results": {"notes": ["Band gap (HISS): 3.50 eV, indirect, from the zone-boundary point k = (0, 0, 1.5) to the zone-boundary point k = (0.5, 0, 0.5). The least direct gap is 3.95 eV, at the zone-boundary point k = (0.5, 0, 0.5). r²SCAN's own gap is 2.67 eV, and its least direct gap is 2.74 eV. Here k is in the reciprocal axes of the conventional cell."]}, "run_times": {"this_calculation": ["HISS single point with band energies (14 atoms, 80 k-points, bands at 4 k-points): 17 s on 16 vCPUs (AMD EPYC)."]}}